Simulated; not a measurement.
{"formula": "Mg3Bi2", "space_group": "P-3m1", "property": "effective masses", "method": {"name": "r²SCAN+rVV10 without spin–orbit coupling or phonons, as the bare bands' conductivity masses, averaged over each edge's carriers at 300 K", "program": "The DFT code and BoltzTraP2 26.3.1", "known_error": "In our tests on two lead chalcogenides, of whose gaps spin–orbit coupling takes much, masses without it were about four times the measured ones or more."}, "notes": ["A carrier's mass is the harmonic mean over directions.", "The distance to the next band is the least at one k-point, among the states within 0.1 eV of the edge.", "Coordinates of k are in the reciprocal axes of the conventional cell.", "The remaining notes are on the crystal's structure and ground state.", "Without spin–orbit coupling, the gap in r²SCAN+rVV10 of a compound of Pb, Bi or Po can be far wider than the real one, as it is in PbTe and Bi₂Te₃.", "With spin–orbit coupling a gap in r²SCAN+rVV10 is usually too narrow, so it needn't be nearer the real one than the gap without."], "caution": "Some of these results are doubtful; see the notes after them.", "values": {"electron_mass_mₑ": 0.18, "electron_masses_by_direction_mₑ": {"in the ab plane": 0.2, "along c": 0.15}, "electron_density_of_states_mass_mₑ": 0.65, "effective_density_of_conduction_states_at_300_K_per_cm3": 1.3e+19, "conduction_bottom_at": "near k = (0.43, 0, 0.33)", "distance_to_the_next_conduction_band_eV": 1.04, "hole_mass_mₑ": 0.2, "hole_masses_by_direction_mₑ": {"in the ab plane": 1.1, "along c": 0.078}, "hole_density_of_states_mass_mₑ": 0.51, "effective_density_of_valence_states_at_300_K_per_cm3": 9.1e+18, "valence_top_at": "Γ", "distance_to_the_next_valence_band_eV": 0.22}, "structure": {"cell": {"a": 4.647, "c": 7.373}, "sites": [["Mg", "1a", 0, 0, 0], ["Mg", "2d", "1/3", "2/3", 0.3711], ["Bi", "2d", "1/3", "2/3", 0.7773]], "relaxed_in": "r²SCAN+rVV10", "starting_structure": "a calculated one from the Materials Project"}, "ground_state": {"method": "r²SCAN+rVV10", "program": "dft", "energy_above_hull_meV_per_atom": 0, "magnetic_order": "none"}, "notes_on_the_results": {"notes": ["Spin–orbit coupling, which is left out, takes much of HSE06's gap, so the real masses may be far from these, and even several times lighter.", "With spin–orbit coupling HSE06 leaves little or no gap, so the real crystal may be a semimetal without these band edges."]}, "run_times": {"this_property": ["r²SCAN+rVV10 single point with band energies, 2 runs (5 atoms, 240 k-points): 5 s (bands at 54 k-points) and 14 s (bands at 1 k-point) on 4 vCPUs.", "r²SCAN+rVV10 single point with band energies, 5 runs (5 atoms, 240 k-points): from 4 s (bands at 260 k-points) to 8 s (bands at 320 k-points) on 16 vCPUs, summing to 34 s.", "BoltzTraP2, band interpolation and Boltzmann transport (5 atoms, 4 bands, 797 irreducible k-points): 26 s on 4 vCPUs (AMD EPYC).", "Together these used 12 vCPU-minutes."]}}